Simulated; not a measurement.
{"property": "hyperfine couplings of a paramagnetic defect, as ESR and ENDOR would see them", "host": "α-quartz SiO₂", "formula": "SiO2", "defect": "As on a site of Si next to F on a site of O", "symbol": "As_Si–F_O", "charge": -1, "spin_S": "1/2", "method": "Every coupling is calculated by DFT, and not measured, in the plane-wave PAW program VASP 6.6.1 (a patched build), with the tensors as in Szász, Hornos, Marsman and Gali (Phys. Rev. B 88, 075202). Each is under its method's name: the screened hybrid HSE06; DD-PBE0, an unscreened hybrid with a share of 1/ε∞ = 0.417 of exact exchange (with ε∞ from r²SCAN in our DFT code); the meta-GGA r²SCAN; or the GGA PBEsol. With less exact exchange a trapped carrier tends to spread further. The cell has 144 sites, on r²SCAN's lattice from our DFT code, with the Γ point alone, a cutoff of 400 eV and the PAW files As_GW, F, O and Si_GW. The starting structure and the spin came from an earlier search over sites, shapes and spins, in r²SCAN and HSE06 in our DFT code. HSE06 relaxed it at that spin, aiming at forces under 0.05 eV/Å. Each method was then made self-consistent at that one structure and spin, from HSE06's orbitals. The contact term includes VASP's perturbative term for the core's polarisation at F and O, which VASP finds with a GGA's potential in every method. It leaves out the frozen core's polarisation at As and Si. The calculation is scalar-relativistic, with no spin–orbit coupling, and so has no g shift and no orbital term. It has no vibrations either. Nuclear spins, moments and abundances are from EasySpin's table, after Stone (IAEA INDC(NDS)-0658 and 0650).", "lab_check": "For nuclei other than transition-metal guests' own, the method passed its check against 73 measured couplings of 45 centres: HSE06's median error in a coupling's size was 7%, with 65 within 30%. DD-PBE0's was 7%, r²SCAN's 10% and PBEsol's 19%. HSE06's median error in 16 measured quadrupole couplings' sizes was 8%, and 58 of 71 centres had the point group of their source's model. Signs weren't checked, and many of the measured values were read from abstracts or from others' tables. Another 8 measured centres have no finished calculation.", "known_error": "In tests in HSE06 on a few centres, the largest coupling of the atom with the most spin changed by up to 7% in a cell twice as large (5 centres, in SiC, AlN, Si₃N₄ and HfO₂), by up to 3% with a higher cutoff and finer grids (9 centres), and by under 1% when relaxed further (10). In the first two of those tests, weaker couplings changed by up to 11% and 6%. All of those were at the Γ point. For five more centres in smaller cells of InGaZnO₄, In₂O₃ and ZnO, three of them at a mean-value point, the higher cutoff and finer grids changed none by over 4%. In narrower gaps the spin reaches further, and the errors are larger: for Se⁺ in Si, in PBEsol, 512 sites on a mesh changed the nearest Si's coupling by about 20%, and a weaker one by over a factor of two. Each PAW file was tested on a few small radicals or free ions, against all-electron X2C in PySCF in the same functional, with the coupling's operator by our own code. Each isotope below has VASP's error in a for the worst test with s-like spin, and for the worst with pure p or d spin, whose a comes from polarisation alone, where there was such a test. Those errors are percentages of the all-electron HSE06 value, and a positive one lies on the side away from zero. With p or d spin, much of r²SCAN's and PBEsol's difference from HSE06 in a is this error in the core's treatment, so b and the atoms' spins compare the functionals more fairly. The field gradients weren't tested in that way. Quadrupole couplings of B, Zn, Ga, Ge and In may be somewhat off. Searching 61 defects again, with three times the random moves, found a lower state at 7 of their 183 stable charges (4%).", "definitions": "Couplings are for H = S·A·I, with the state's whole spin S, and include the sign of the isotope's magnetic moment. The isotropic part a is the contact term. The axial part b is half of the dipolar principal value of largest size, so an axial tensor has a + 2b along its axis and a − b across it. At g = 2, 28.0 MHz splits a line by 1 mT. Vzz is the electric field gradient's principal value of largest size, and η is |Vxx − Vyy|/|Vzz|. In the methods other than HSE06, b and Vzz are from the principal values whose axes lie nearest to HSE06's. An atom's spin is the net spin, in electrons, of all the space that is nearer to it than to any other atom, so a vacancy's is shared among its neighbours. The parts by angular momentum are those within its PAW sphere, which misses much of a diffuse orbital and can take in some of a neighbour's. Places are in Å from the defect's middle. They and the axes are in the Cartesian frame of the primitive cell below. A small v is a vacancy.", "notes": ["In the search this charge was never the lowest, at any Fermi level in the gap, so it would be seen only out of equilibrium, as after light or irradiation."], "structure_in_HSE06": {"in_words": "One O lies between the sites, with 1 Si at 1.58 Å and 1 As at 1.90 Å. One As lies 0.95 Å from a 4-fold site of Si, with 3 O at 1.83 to 2.04 Å. One F lies 0.36 Å from a 2-fold site of O, with 1 Si at 1.58 Å. A 2-fold site of O is empty, 1.13 Å from the O, 1.20 Å from the As and 2.98 Å from the F. A host's atom between the sites, with an empty site beside it, has sometimes just swung aside, with its bonds whole.", "atoms_as_element_x_y_z_spin": ["O -1.05 -0.51 0.06 0.08", "As 0.84 -0.73 0.24 0.68", "F 0.40 1.72 -1.10 0.03", "Si -1.95 -0.24 1.32 0.00", "Si -0.67 2.10 -2.20 0.00", "O 0.84 -1.05 -1.56 0.04", "O 2.77 -0.11 0.04 0.07", "O -3.28 0.46 0.73 0.00"]}, "spin_on_all_atoms_by_element": {"HSE06": {"As": 0.69, "F": 0.03, "O": 0.27, "Si": 0.01}, "DD-PBE0": {"As": 0.7, "F": 0.03, "O": 0.26, "Si": 0.01}, "r²SCAN": {"As": 0.67, "F": 0.03, "O": 0.28, "Si": 0.01}, "PBEsol": {"As": 0.65, "F": 0.03, "O": 0.3, "Si": 0.02}}, "isotopes": {"⁷⁵As": {"I": "3/2", "γ/2π_MHz/T": 7.315, "Q_barn": 0.314, "natural_abundance_percent": 100.0, "tests_on_radicals": {"with s-like spin": {"all_electron_a_in_HSE06_MHz": 1127, "VASP's_error_percent": {"HSE06": 2, "r²SCAN": -3, "PBEsol": 3}}, "with pure p spin": {"all_electron_a_in_HSE06_MHz": -25.0, "VASP's_error_percent": {"HSE06": 43, "r²SCAN": 218, "PBEsol": -30}}, "VASP's_error_in_b_in_HSE06_percent": 1}}, "¹⁹F": {"I": "1/2", "γ/2π_MHz/T": 40.078, "natural_abundance_percent": 100.0, "tests_on_radicals": {"with s-like spin": {"all_electron_a_in_HSE06_MHz": 999, "VASP's_error_percent": {"HSE06": -1, "r²SCAN": 7, "PBEsol": 0}}, "with pure p spin": {"all_electron_a_in_HSE06_MHz": 153, "VASP's_error_percent": {"HSE06": 32, "r²SCAN": 205, "PBEsol": 59}}, "VASP's_error_in_b_in_HSE06_percent": 1}}, "¹⁷O": {"I": "5/2", "γ/2π_MHz/T": -5.774, "Q_barn": -0.0256, "natural_abundance_percent": 0.038, "tests_on_radicals": {"with s-like spin": {"all_electron_a_in_HSE06_MHz": -275, "VASP's_error_percent": {"HSE06": 3, "r²SCAN": 15, "PBEsol": 6}}, "with pure p spin": {"all_electron_a_in_HSE06_MHz": -58.8, "VASP's_error_percent": {"HSE06": 5, "r²SCAN": 69, "PBEsol": 19}}, "VASP's_error_in_b_in_HSE06_percent": 2}}, "²⁹Si": {"I": "1/2", "γ/2π_MHz/T": -8.465, "natural_abundance_percent": 4.6832, "tests_on_radicals": {"with s-like spin": {"all_electron_a_in_HSE06_MHz": -416, "VASP's_error_percent": {"HSE06": 1, "r²SCAN": -5, "PBEsol": 2}}, "with pure p spin": {"all_electron_a_in_HSE06_MHz": -145, "VASP's_error_percent": {"HSE06": 3, "r²SCAN": -15, "PBEsol": 8}}, "VASP's_error_in_b_in_HSE06_percent": -1}}}, "about_the_shells": "No symmetry was imposed on the runs. The approximate point group has those of the crystal's operations that keep the nearby atoms within 0.07 Å (0.2 Å in a flexible network, if its bonds match), and the main spins and their couplings within 15%, in HSE06 or on a mesh if one was run. Spins and tensors are averaged over it, since the supercell and its k-point often have less symmetry than the defect. Where they split like nuclei by more than that, the group found is too low. A shell is the nuclei of one element that lie about as far from the defect's middle and whose principal values match within about 5% of the largest, by symmetry or by chance. Its values are their mean, and its place, neighbours and axis are those of one of them. Only the defect's own atoms, those with the most spin and the most strongly coupled are given, and none that lies nearly as close to the defect's image in the next cell. The values are for one frozen structure, whose spin can be gathered on fewer atoms than ESR finds. A real centre that hops or tunnels between like distortions shows their average, and one on another of the host's sites may differ.", "approximate_point_group": "C1", "shells": [{"nucleus": "⁷⁵As", "count": 1, "role": "the defect's own and the one with the most spin in HSE06", "place_Å": "0.84 -0.73 0.24", "neighbours": "3 O at 1.83 to 2.04 Å", "spin_on_each_atom": {"HSE06": 0.685, "DD-PBE0": 0.697, "r²SCAN": 0.67, "PBEsol": 0.647}, "spin_in_its_sphere_in_HSE06": {"s": 0.017, "p": 0.381, "d": 0.008}, "isotropic_a_MHz": {"HSE06": 219, "DD-PBE0": 290, "r²SCAN": 278, "PBEsol": 128}, "axial_b_MHz": {"HSE06": 291, "DD-PBE0": 300, "r²SCAN": 290, "PBEsol": 270}, "principal_values_in_HSE06_MHz": [801, -79.7, -66.0], "axis_of_b_in_HSE06": "-0.07 1.00 -0.03", "quadrupole_coupling_eQVzz/h_MHz": {"HSE06": -266, "DD-PBE0": -274, "r²SCAN": -264, "PBEsol": -246}, "η_in_HSE06": 0.39}, {"nucleus": "¹⁹F", "count": 1, "role": "the defect's own", "place_Å": "0.40 1.72 -1.10", "from_the_nearest_atom_with_the_most_spin_Å": 2.83, "neighbours": "1 Si at 1.58 Å", "spin_on_each_atom": {"HSE06": 0.032, "DD-PBE0": 0.032, "r²SCAN": 0.032, "PBEsol": 0.033}, "spin_in_its_sphere_in_HSE06": {"s": 0.002, "p": 0.005}, "isotropic_a_MHz": {"HSE06": 159, "DD-PBE0": 156, "r²SCAN": 178, "PBEsol": 164}, "core's_part_of_a_in_HSE06_MHz": -4.68, "axial_b_MHz": {"HSE06": 13.4, "DD-PBE0": 13.7, "r²SCAN": 15.1, "PBEsol": 12.7}, "principal_values_in_HSE06_MHz": [186, 146, 146], "axis_of_b_in_HSE06": "-0.16 0.71 -0.68"}, {"nucleus": "¹⁷O", "count": 1, "role": "the defect's own", "place_Å": "-1.05 -0.51 0.06", "from_the_nearest_atom_with_the_most_spin_Å": 1.9, "neighbours": "1 Si at 1.58 Å and 1 As at 1.90 Å", "spin_on_each_atom": {"HSE06": 0.076, "DD-PBE0": 0.074, "r²SCAN": 0.079, "PBEsol": 0.081}, "spin_in_its_sphere_in_HSE06": {"s": 0.003, "p": 0.05}, "isotropic_a_MHz": {"HSE06": -25.0, "DD-PBE0": -27.6, "r²SCAN": -32.4, "PBEsol": -21.2}, "core's_part_of_a_in_HSE06_MHz": 8.72, "axial_b_MHz": {"HSE06": -12.0, "DD-PBE0": -12.0, "r²SCAN": -12.7, "PBEsol": -12.1}, "principal_values_in_HSE06_MHz": [-49.0, -13.7, -12.1], "axis_of_b_in_HSE06": "0.63 0.77 0.09", "quadrupole_coupling_eQVzz/h_MHz": {"HSE06": -3.79, "DD-PBE0": -3.88, "r²SCAN": -3.63, "PBEsol": -3.55}, "η_in_HSE06": 0.76}, {"nucleus": "¹⁷O", "count": 1, "place_Å": "2.77 -0.11 0.04", "from_the_nearest_atom_with_the_most_spin_Å": 2.04, "neighbours": "1 Si at 1.58 Å and 1 As at 2.04 Å", "spin_on_each_atom": {"HSE06": 0.07, "DD-PBE0": 0.068, "r²SCAN": 0.074, "PBEsol": 0.075}, "spin_in_its_sphere_in_HSE06": {"s": 0.004, "p": 0.046}, "isotropic_a_MHz": {"HSE06": -33.1, "DD-PBE0": -35.6, "r²SCAN": -40.0, "PBEsol": -29.2}, "core's_part_of_a_in_HSE06_MHz": 7.69, "axial_b_MHz": {"HSE06": -10.7, "DD-PBE0": -10.5, "r²SCAN": -11.3, "PBEsol": -10.8}, "principal_values_in_HSE06_MHz": [-54.4, -23.1, -21.8], "axis_of_b_in_HSE06": "0.79 -0.58 -0.19", "quadrupole_coupling_eQVzz/h_MHz": {"HSE06": 2.88, "DD-PBE0": 2.94, "r²SCAN": 2.75, "PBEsol": 2.68}, "η_in_HSE06": 0.95}, {"nucleus": "¹⁷O", "count": 1, "place_Å": "0.84 -1.05 -1.56", "from_the_nearest_atom_with_the_most_spin_Å": 1.83, "neighbours": "1 Si at 1.60 Å and 1 As at 1.83 Å", "spin_on_each_atom": {"HSE06": 0.045, "DD-PBE0": 0.044, "r²SCAN": 0.048, "PBEsol": 0.048}, "spin_in_its_sphere_in_HSE06": {"s": 0.001, "p": 0.025}, "isotropic_a_MHz": {"HSE06": -3.34, "DD-PBE0": -5.29, "r²SCAN": -9.84, "PBEsol": -0.06}, "core's_part_of_a_in_HSE06_MHz": 4.86, "axial_b_MHz": {"HSE06": -7.06, "DD-PBE0": -6.88, "r²SCAN": -7.39, "PBEsol": -7.34}, "principal_values_in_HSE06_MHz": [-17.5, 4.15, 3.3], "axis_of_b_in_HSE06": "0.04 0.90 -0.43", "quadrupole_coupling_eQVzz/h_MHz": {"HSE06": -6.56, "DD-PBE0": -6.7, "r²SCAN": -6.49, "PBEsol": -6.22}, "η_in_HSE06": 0.56}, {"nucleus": "²⁹Si", "count": 1, "place_Å": "1.75 -2.19 -2.23", "from_the_nearest_atom_with_the_most_spin_Å": 3.0, "neighbours": "4 O at 1.60 to 1.63 Å", "spin_on_each_atom": {"HSE06": 0.002, "DD-PBE0": 0.002, "r²SCAN": 0.002, "PBEsol": 0.003}, "spin_in_its_sphere_in_HSE06": {"s": 0.001, "p": 0.001}, "isotropic_a_MHz": {"HSE06": -10.8, "DD-PBE0": -9.91, "r²SCAN": -11.1, "PBEsol": -12.5}, "axial_b_MHz": {"HSE06": -1.01, "DD-PBE0": -0.96, "r²SCAN": -1.04, "PBEsol": -1.14}, "principal_values_in_HSE06_MHz": [-12.9, -9.98, -9.69], "axis_of_b_in_HSE06": "-0.63 0.36 0.69"}, {"nucleus": "¹⁷O", "count": 1, "place_Å": "-0.27 -3.99 0.32", "from_the_nearest_atom_with_the_most_spin_Å": 3.45, "neighbours": "2 Si at 1.60 to 1.61 Å", "spin_on_each_atom": {"HSE06": 0.018, "DD-PBE0": 0.018, "r²SCAN": 0.019, "PBEsol": 0.02}, "spin_in_its_sphere_in_HSE06": {"s": 0.001, "p": 0.003}, "isotropic_a_MHz": {"HSE06": -9.04, "DD-PBE0": -8.46, "r²SCAN": -11.0, "PBEsol": -10.8}, "core's_part_of_a_in_HSE06_MHz": 0.41, "axial_b_MHz": {"HSE06": -0.91, "DD-PBE0": -0.91, "r²SCAN": -1.0, "PBEsol": -0.86}, "principal_values_in_HSE06_MHz": [-10.9, -8.15, -8.11], "axis_of_b_in_HSE06": "0.39 0.92 -0.03", "quadrupole_coupling_eQVzz/h_MHz": {"HSE06": -5.35, "DD-PBE0": -5.44, "r²SCAN": -5.11, "PBEsol": -5.08}, "η_in_HSE06": 0.18}, {"nucleus": "¹⁷O", "count": 1, "place_Å": "0.99 -3.38 2.56", "from_the_nearest_atom_with_the_most_spin_Å": 3.53, "neighbours": "2 Si at 1.61 Å", "spin_on_each_atom": {"HSE06": 0.016, "DD-PBE0": 0.015, "r²SCAN": 0.016, "PBEsol": 0.018}, "spin_in_its_sphere_in_HSE06": {"s": 0.001, "p": 0.004}, "isotropic_a_MHz": {"HSE06": -4.86, "DD-PBE0": -4.45, "r²SCAN": -5.69, "PBEsol": -6.42}, "core's_part_of_a_in_HSE06_MHz": 0.73, "axial_b_MHz": {"HSE06": -1.18, "DD-PBE0": -1.13, "r²SCAN": -1.3, "PBEsol": -1.25}, "principal_values_in_HSE06_MHz": [-7.21, -3.7, -3.66], "axis_of_b_in_HSE06": "0.04 -0.63 0.77", "quadrupole_coupling_eQVzz/h_MHz": {"HSE06": -5.58, "DD-PBE0": -5.66, "r²SCAN": -5.33, "PBEsol": -5.3}, "η_in_HSE06": 0.2}], "agreement_between_methods": {"about": "Each is against HSE06. The overlap is 1 − Σ|s − s′|/Σ(|s| + |s′|) over all atoms, and is 1 where their spins are the same. The counts and the mean are over the shells above that have a principal value of 5 MHz or more in HSE06, and the mean is of the changes' sizes, in the principal value whose axis lies nearest to that of HSE06's largest.", "DD-PBE0": {"overlap_of_the_atoms'_spins": 0.99, "shells_with_the_same_sign_of_a": "8 of 8", "same_strongest_shell": true, "mean_change_in_the_largest_principal_value_percent": 6}, "r²SCAN": {"overlap_of_the_atoms'_spins": 0.98, "shells_with_the_same_sign_of_a": "8 of 8", "same_strongest_shell": true, "mean_change_in_the_largest_principal_value_percent": 16}, "PBEsol": {"overlap_of_the_atoms'_spins": 0.96, "shells_with_the_same_sign_of_a": "8 of 8", "same_strongest_shell": true, "mean_change_in_the_largest_principal_value_percent": 13}}, "host_crystal": {"space_group": "P3_221", "primitive_cell_Å": ["4.9192 0.0000 0.0000", "-2.4596 4.2602 0.0000", "0.0000 0.0000 5.4160"], "supercell_matrix": [[-2, 1, 0], [-2, -3, 0], [2, 1, 2]], "nearest_image_Å": 13}, "run_times": ["a rough start in PBEsol or PBEsol+U, an HSE06 relaxation, and the couplings in HSE06 and then in the three other methods, in VASP (144 atoms): 4,822 s on 16 vCPUs (Intel Xeon)."]}